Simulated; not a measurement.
{"subject": "Segregation of Al in place of Si to the (112)[1-10] symmetric tilt boundary of MoSi2 (C11b)", "series": ["Guests in place of Si at the (112)[1-10] symmetric tilt boundary of MoSi2 (C11b), in which the guest changes", "Al in place of Si at the grain boundaries of MoSi2 (C11b), in which the boundary changes"], "method": "Plane-wave PAW r²SCAN, at a cutoff of 450 eV, with no spin–orbit coupling, zero-point energy or entropy. The periodic cell has 168 sites and one guest for every 0.82 nm² of the boundary, 9.1 Å from its images. Its size is fixed, and its second boundary, whose atoms are held, is 14.1 Å away. The learned potential PET-MAD proposed forms at the boundary from 36 starts. r²SCAN relaxed 4 of those forms, mostly the likeliest to be lowest. The perfect crystal, in a cell of 81 sites, was searched likewise. Throughout, the perfect crystal included, the guest replaces one Si atom. It may prefer another sort of site, which isn't compared here. A guest beside a vacancy wasn't tried, and a large one may lie lower there. Relaxations ran to 0.015 eV/Å, looser than the program's default, on 5 k-points with a Gaussian smearing of 0.25 eV. Each energy is a single point on 24 k-points, at a smearing of 0.15 eV, with a search for lower electronic states, extrapolated to no smearing. In those the program solves a few k-points and interpolates to the rest, which isn't its default, and the search's trials take a coarser mesh. The other cells' meshes are about as dense. The other methods are such single points on r²SCAN's lowest structures, scaled to their own volume of MoSi2: PBEsol (300 eV, lengths × 0.9978) and RPBE (300 eV, lengths × 1.0101). Neighbours are an element's atoms up to 1.25 times as far as its nearest. A segregation energy is a form's energy less that of the guest's lowest form in the perfect crystal, so a negative one means that the boundary binds it. Whether the guest would dissolve or precipitate isn't tested.", "known_errors": "In our tests on 6 cases in conducting compounds, twice the area moved the lowest segregation energy by 0.03 eV on average (3% of the mean size, and at most 0.05 eV), and the change in the work of separation by 0.02 eV on average (2% of the mean size, and at most 0.03 eV). Harder searches on other potentials found a form over 0.05 eV lower, in the bulk or at the boundary, in 1 of 20 random cases, and on the faces in 1 of 20. The wider cells were of NiAl, RuAl and TiN, the searches were in those, ZrN and TaN, and neither had a silicide or an antisite. In MoSi2 and WSi2 a defect's energy can converge slowly with the cell's size. So a weak binding's sign may differ at a lower coverage. For Si sites at this twin the two cells' errors mostly cancel, so the perfect crystal's usual cell is kept. ", "lab_check": "Too few measurements could be compared to pass or fail our segregation energies in conducting compounds. Against the only one, a loosely measured free energy in NiAl, r²SCAN bound the guest too strongly, by 438% of the measured size.", "clean_boundary": {"method": "r²SCAN", "crystal": "C11b", "disorientation_deg": 60.05, "energy_J_m2": 1.623, "excess_volume_A": 0.39, "work_of_separation_J_m2": 3.45, "roomiest_hole_radius_A": 2.3, "roomiest_hole_radius_in_the_bulk_A": 1.73, "repeat_in_coincidence_cells": 1, "found_by": "A search of 1,605 trials on interatomic potentials, ranked by the learned PET-MAD, varied the grains' slide, the boundary's number of atoms and its repeat, at the crystal's composition. r²SCAN relaxed the lowest candidates, and this is the lowest of those that ended soundly, or the simplest that ties with it."}, "in_the_perfect_crystal": [{"form": "in place of Si", "r²SCAN": {"site_without_the_guest": {"neighbours": "9 Si at a mean 2.88 Å and 5 Mo at a mean 2.60 Å", "Voronoi_volume_A3": 13.4}, "guest_to_neighbours_A": {"Si": [2.58, 2.62, 2.62, 2.62, 2.62, 3.18, 3.18, 3.18, 3.18], "Mo": [2.64, 2.66, 2.66, 2.66, 2.66]}, "guest_Voronoi_volume_A3": 13.6, "largest_move_of_the_host_A": 0.04, "guest_Bader_charge_e": 1.96}}], "at_the_boundary": [{"form": "in place of Si, 2.8 Å from the plane", "such_places_per_nm2": 9.78, "r²SCAN": {"site_without_the_guest": {"neighbours": "9 Si at a mean 2.86 Å and 5 Mo at a mean 2.64 Å", "Voronoi_volume_A3": 13.7}, "guest_to_neighbours_A": {"Si": [2.59, 2.64, 2.64, 2.67, 2.7, 2.92, 2.92], "Mo": [2.65, 2.65, 2.65, 2.71, 2.78]}, "guest_Voronoi_volume_A3": 13.9, "largest_move_of_the_host_A": 0.06, "guest_Bader_charge_e": 1.9, "segregation_energy_eV": -0.1}}, {"form": "in place of Si, 1.3 Å from the plane (the roomiest site)", "such_places_per_nm2": 9.78, "r²SCAN": {"site_without_the_guest": {"neighbours": "5 Si at a mean 2.65 Å and 5 Mo at a mean 2.66 Å", "Voronoi_volume_A3": 14.5}, "guest_to_neighbours_A": {"Si": [2.59, 2.61, 2.61, 2.66, 2.71], "Mo": [2.65, 2.68, 2.7, 2.7, 2.81]}, "guest_Voronoi_volume_A3": 14.9, "largest_move_of_the_host_A": 0.05, "guest_Bader_charge_e": 1.76, "segregation_energy_eV": -0.04}}, {"form": "in place of Si, 3.6 Å from the plane (the tightest site)", "such_places_per_nm2": 9.78, "r²SCAN": {"site_without_the_guest": {"neighbours": "5 Si at a mean 2.57 Å and 5 Mo at a mean 2.60 Å", "Voronoi_volume_A3": 13.0}, "guest_to_neighbours_A": {"Si": [2.44, 2.54, 2.55, 2.64, 2.64], "Mo": [2.57, 2.64, 2.64, 2.65, 2.7]}, "guest_Voronoi_volume_A3": 13.2, "largest_move_of_the_host_A": 0.05, "guest_Bader_charge_e": 2.02, "segregation_energy_eV": 0.06}}, {"form": "off its site, on the plane, with one Si site left empty 1.5 Å away", "such_places_per_nm2": 9.78, "r²SCAN": {"site_without_the_guest": {"neighbours": "4 Si at a mean 2.48 Å and 4 Mo at a mean 2.62 Å", "Voronoi_volume_A3": 13.9}, "guest_off_that_site_A": 1.52, "guest_to_neighbours_A": {"Si": [2.46, 2.64, 2.64, 2.64, 2.64], "Mo": [2.59, 2.59, 3.18, 3.18]}, "guest_Voronoi_volume_A3": 16.1, "largest_move_of_the_host_A": 1.84, "guest_Bader_charge_e": 1.84, "segregation_energy_eV": 0.16}}], "lowest_form": {"segregation_energy_eV": {"r²SCAN": -0.1, "PBEsol": -0.1, "RPBE": -0.09}, "agreement": "The methods agree on the sign. In r²SCAN, PBEsol and RPBE the boundary binds the guest. They span 0.01 eV, or 10% of the largest."}, "cohesion": {"method": "The cell is parted at the weakest cut that was found for the clean boundary (others may be as weak) by 13 Å of vacuum, with a dipole correction, and relaxed. The change in the work of separation is the guest's energy on the faces less that in its lowest form at the boundary (Rice and Wang's measure), so a positive one strengthens it and a negative one embrittles it. This is ideal brittle parting, with no plasticity, and it matters only as far as the guest gathers there. r²SCAN relaxed 4 of the potential's forms on the faces.", "lab_check": "Too few measurements could be compared to pass or fail our changes to cohesion in conducting compounds. r²SCAN had the right sign for 0 of 2 guests that mechanical tests find to strengthen NiAl's boundaries, or for 2 of 2 with the guest left where the cut finds it. No other compound was checked.", "with_the_guest_in_its_lowest_form_on_or_just_under_either_face": {"form": "in place of Si, 1.8 Å beneath the outermost plane of a face that ends in Si", "r²SCAN": {"site_without_the_guest": {"neighbours": "5 Mo at a mean 2.61 Å and 4 Si at a mean 2.61 Å", "Voronoi_volume_A3": 15.4}, "guest_to_neighbours_A": {"Si": [2.55, 2.55, 2.67, 2.69], "Mo": [2.58, 2.64, 2.71, 2.71, 2.84]}, "guest_Voronoi_volume_A3": 16.4, "largest_move_of_the_host_A": 0.14, "guest_Bader_charge_e": 1.91, "change_in_work_function_eV": -0.01, "segregation_energy_eV": 0.17}, "change_in_work_of_separation_eV_per_guest": {"r²SCAN": 0.28, "PBEsol": 0.24, "RPBE": 0.23}, "at_this_coverage": {"r²SCAN": {"J_m2": 0.05, "percent_of_the_clean_work": 1.6}}, "agreement": "The methods agree on the sign. In r²SCAN, PBEsol and RPBE it raises the work of separation of the boundary. They span 0.05 eV, or 18% of the largest."}, "with_the_guest_left_where_that_cut_finds_it": "That cut misses the guest, which stays 3.3 Å under a face."}, "structure": {"about": "The lowest form at the boundary, relaxed in r²SCAN, in Å, from the guest outwards. The boundary is normal to z.", "cell": [[9.056, 0.0, 0.0], [4.528, 9.035, 0.0], [0.0, 0.0, 28.2]], "atoms": "Al 0.00 0.00 0.00; Si 0.00 -2.19 1.37; Si 2.26 1.09 -0.84; Si -2.26 1.09 -0.84; Mo -2.30 -1.19 0.54; Mo 0.00 2.26 -1.39; Mo 2.30 -1.19 0.54; Si 0.00 -0.02 -2.67; Si 0.00 2.32 1.38; Mo 0.00 -2.33 -1.38; Mo 0.00 0.01 2.78; Si -2.23 1.01 1.58; Si 2.24 1.01 1.58; Si -2.25 -1.17 -2.00; Si 2.25 -1.17 -2.00; Mo 2.27 3.35 0.53; Mo -2.27 3.35 0.53; Si -2.27 -3.43 -0.83; Si 2.27 -3.43 -0.83; Mo -2.27 1.09 -3.37; Mo 2.27 1.09 -3.37; Si 2.26 -3.50 1.59; Si -2.26 -3.50 1.59; Si 0.00 4.49 -0.03; Si -2.27 3.35 -2.02; Si 2.27 3.35 -2.02; Si -4.53 -0.03 -0.02; Si 0.00 2.22 -3.98; Si 2.27 1.02 3.85; Si -2.27 1.02 3.85; Si 0.00 -2.30 -3.98; Si 0.00 -2.22 4.07; Si 0.00 2.30 4.08; Mo 4.53 2.22 -1.37; Si -4.53 -2.21 1.38; Si 0.00 4.50 -2.69; Mo -4.53 -2.30 -1.38; Si -4.53 -0.03 -2.69; Si 4.53 2.30 1.38; Mo 0.00 -4.51 2.73; Mo 0.00 -0.03 -5.29; Mo 4.53 0.01 2.74; Mo -2.26 -3.43 -3.37; Mo 2.26 -3.43 -3.37; Si -2.26 -1.16 -4.67; Si 2.26 -1.16 -4.67; Si 0.00 -0.03 5.47; Mo 2.26 -1.17 4.93; Mo -2.27 -1.17 4.93; Si 2.26 -3.49 3.86; Si -2.26 -3.49 3.86; Si -2.26 3.36 -4.67; Si 2.27 3.36 -4.67; Si 4.53 4.48 -0.02; Mo 2.26 3.35 4.93; Mo -2.27 3.35 4.93; Si 4.53 2.21 -3.98; Si -4.53 -2.30 -3.98; Si -2.26 1.08 -5.96; Si 2.27 1.08 -5.96; Si -4.53 -2.21 4.06; Si 4.53 2.31 4.06; Si -2.26 1.09 6.28; Si 2.26 1.09 6.28; Si 4.53 4.49 -2.68; Mo 0.00 4.48 -5.29; Mo -4.53 -4.52 2.73; Mo -4.53 -0.04 -5.29; Si 0.00 2.23 -6.63; Si 0.00 -2.29 -6.63; Si 0.00 4.48 5.47; Si -4.53 -0.03 5.47; Mo 0.00 2.22 6.83; Mo 0.00 -2.30 6.82; Si -2.26 -3.44 -5.96; Si 2.26 -3.44 -5.96; Si -2.26 -3.43 6.28; Si 2.26 -3.43 6.28; Mo -2.26 -1.17 -7.29; Mo 2.26 -1.17 -7.29; Si 0.00 -0.03 -7.82; Si -2.26 -1.18 7.47; Si 2.26 -1.18 7.47; Si 0.00 -0.03 8.14; Mo 4.53 4.48 -5.29; Si 4.53 2.23 -6.63; Mo -2.26 3.35 -7.29; Mo 2.26 3.35 -7.29; Si -4.53 -2.29 -6.63; Si 4.53 4.48 5.47; Mo 4.53 2.22 6.82; Si -2.26 3.34 7.47; Si 2.26 3.34 7.47; Mo -4.53 -2.30 6.82; Si -2.26 1.09 -8.63; Si 2.26 1.09 -8.63; Si 0.00 4.49 -7.82; Si -4.53 -0.03 -7.82; Mo -2.26 1.09 8.82; Mo 2.26 1.09 8.82; Si 0.00 4.49 8.14; Si -4.53 -0.03 8.14; Mo 0.00 2.22 -9.18; Mo 0.00 -2.29 -9.18; Si -2.26 -3.43 -8.63; Si 2.26 -3.43 -8.63; Si 0.00 2.21 9.43; Si 0.00 -2.31 9.43; Mo -2.26 -3.43 8.82; Mo 2.26 -3.43 8.82; Si 4.53 4.49 -7.82; Si 0.00 0.03 -10.24; Si 4.53 4.49 8.14; Si -2.26 -1.25 -10.03; Si 2.27 -1.25 -10.03; Si -2.26 -1.16 10.12; Si 2.26 -1.16 10.12; Mo 4.53 2.22 -9.18; Mo -4.53 -2.29 -9.18; Si 4.53 2.21 9.43; Si -4.53 -2.31 9.43; Mo 0.00 -0.04 10.74; Si -2.26 3.26 -10.03; Si 2.27 3.26 -10.03; Si -2.26 3.36 10.12; Si 2.26 3.36 10.12; Si 0.00 -4.49 -10.24; Si 4.53 0.03 -10.24; Mo 0.00 4.48 10.74; Mo -2.26 1.05 -11.37; Mo 2.27 1.05 -11.37; Mo -4.53 -0.04 10.74; Si -2.26 1.08 11.41; Si 2.26 1.08 11.41; Si -4.53 -4.49 -10.24; Mo -2.26 -3.47 -11.37; Mo 2.27 -3.47 -11.37; Si -2.26 -3.44 11.42; Si 2.26 -3.44 11.42; Si 0.00 2.23 12.08; Si 0.00 -2.29 12.08; Mo 4.53 4.48 10.74; Si 0.00 0.03 -12.50; Si -2.26 -1.25 -12.72; Si 2.27 -1.25 -12.72; Mo -2.26 -1.17 12.74; Mo 2.26 -1.17 12.74; Si 4.53 2.23 12.08; Si -4.53 -2.29 12.08; Si 0.00 -0.03 13.27; Si 0.00 -4.49 -12.50; Si 4.53 0.03 -12.50; Si -2.26 3.26 -12.72; Si 2.27 3.26 -12.72; Mo -2.26 3.35 12.74; Mo 2.26 3.35 12.74; Mo 0.00 2.22 -13.58; Mo 0.00 -2.29 -13.58; Si 0.00 4.48 13.27; Si -4.53 -0.03 13.27; Si -4.53 -4.49 -12.50; Si -2.26 1.09 14.08; Si 2.26 1.09 14.08; Mo 4.53 2.22 -13.58; Mo -4.53 -2.29 -13.58; Si -2.26 -3.43 14.08; Si 2.26 -3.43 14.08; Si 4.53 4.48 13.27"}, "run_times": ["relaxations with the learned potential PET-MAD, which propose the guest's sites, 3 runs (81 to 168 atoms): 50 to 215 s each on 16 vCPUs (AMD EPYC, Intel Xeon).", "r²SCAN relaxation, 15 runs (81 to 168 atoms): 65 to 643 s each on 8 vCPUs (AMD EPYC).", "r²SCAN single point, with a search for lower electronic states, in the DFT code, 2 runs (81 atoms): 302 to 308 s each on 8 vCPUs (AMD EPYC).", "PBEsol stresses of the perfect crystal, for its lattice, in the DFT code (3 atoms): 20 s on 16 vCPUs (AMD EPYC).", "PBEsol single point, with a search for lower electronic states, in the DFT code, 2 runs (81 atoms): 119 to 132 s each on 8 vCPUs (AMD EPYC).", "RPBE stresses of the perfect crystal, for its lattice, in the DFT code (3 atoms): 19 s on 16 vCPUs (AMD EPYC).", "RPBE single point, with a search for lower electronic states, in the DFT code, 2 runs (81 atoms): 111 to 137 s each on 8 vCPUs (AMD EPYC).", "r²SCAN single point, with a search for lower electronic states, in the DFT code, 6 runs (168 atoms): 40 to 63 s each on one H200.", "PBEsol single point, with a search for lower electronic states, in the DFT code, 5 runs (168 atoms): 20 to 33 s each on one H200.", "RPBE single point, with a search for lower electronic states, in the DFT code, 3 runs (168 atoms): 20 to 33 s each on one H200.", "RPBE single point, with a search for lower electronic states, in the DFT code, 2 runs (168 atoms): 23 to 31 s each on one H100.", "r²SCAN single point, with a search for lower electronic states, in the DFT code, 2 runs (168 atoms): 58 to 63 s each on one H100."]}